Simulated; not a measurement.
{"material": "amorphous SiO₂/largely crystalline HfO₂ with an oxide layer of 50% Nd and 50% Sc, at 3.6×10¹⁴ cations/cm²", "family": "thinner and thicker dipole layers between amorphous silica and largely crystalline hafnia", "design": {"dopant": "Sc", "codopant": "Nd", "share": 50, "cations": 4}, "added_cations_1e14_per_cm2": {"Nd": 1.81, "Sc": 1.81}, "method": "Learned potentials made this structure. NEP89 quenched the two films, and PET-MAD relaxed them, and then, with every mass set to 25 u, melted the middle of the stack at 5000 K, held it at 3200 K for 4.5 ps, cooled it to 1400 K in 9 ps and then to 100 K, and relaxed it. r²SCAN in our DFT code at 500 eV (PAW, Γ point, dipole correction) then relaxed it for up to 12 steps, towards 0.12 eV/Å. Atoms tagged 0 stayed where the potentials put them, and those tagged 2 moved as one body. The undoped stacks' and crystalline oxides' values were calculated beforehand in our DFT code, with the same PAW files. A threshold shift is the vacuum step of a blank, which is the same stack with a layer of HfO₂, less this stack's. The learned potential is poor for open 4f shells, so it melted La in place of Nd, and only the DFT relaxation tells the two apart. There Nd is trivalent, with its 4f electrons held in the core, so their levels are left out of the gap. The blank's layer has as many cations as this one. What HSE06 adds to the blank is taken from a blank with eight. No cell was tested for whether bonds still join the silica to the hafnia.", "check_against_measurements": "At this dose the method failed its check. With La, Al and Y, mean shifts from the blank were 0.165 V off, where predicting no shift gives 0.166, though the three came out in the measured order. From the stack with no layer, which wasn't the check's zero, they were 0.05 V off. The measured values were interpolated or scaled from other doses, and the other elements and quantities are unchecked at this one. No measured shift was compared for Nd. Measured with Sc alone, in other stacks: −0.05 V for a whole film of its oxide, with fixed charge taken out (Adachi et al., ECS Transactions 11(4), 157, 2007).", "limits": "There is no silicon channel, gate metal or fixed charge, and the layer was put at the interface by hand. The potentials have no explicit long-range electrostatics. PET-MAD's energies favour large dipoles more than r²SCAN's do, so it probably exaggerates differences between layers. The slab's free faces can set its gap. The melt's height is fixed by an assumed volume for each oxide, which the added thickness mostly repeats.", "note": "This is one small glass. Its step scatters from glass to glass by 0.6 to 1.2 V, depending on the layer, so only the mean of many is a prediction. A state's shares are as our DFT code divides it among the atoms, and another division would give other shares.", "caution": "Some of these results are doubtful; see the notes after them.", "zero_of_the_shifts": "The blank only adds HfO₂ to HfO₂, which should shift nothing, yet its vacuum step lies 0.21 ± 0.05 V from that of the stack with no layer, for an unknown cause. So the zero of these shifts is unsure by about that much, and those from the blank were mostly more negative than the measured ones.", "threshold_shift_of_all_cells_V": {"mean": -0.239, "standard_error": 0.07, "cells": 127, "mean_from_the_stack_with_no_layer": -0.028}, "r2SCAN": {"vacuum_step_hafnia_less_silica_eV": -0.074, "slab_gap_eV": 3.705, "highest_filled_state_shares": {"Si": 0.0, "O": 0.96, "Hf": 0.04, "Nd": 0.0, "Sc": 0.0}, "lowest_empty_state_shares": {"Si": 0.02, "O": 0.22, "Hf": 0.04, "Nd": 0.0, "Sc": 0.72}, "threshold_shift_V": -1.272, "largest_force_left_eV_per_angstrom": 0.084, "dopants": {"Nd": {"effective_coordination_number": 4.71, "oxygen_bond_angstrom": 2.385, "share_of_its_oxygens_on_Si": 0.4, "share_of_its_oxygens_on_Hf": 0.8}, "Sc": {"effective_coordination_number": 4.31, "oxygen_bond_angstrom": 2.061, "share_of_its_oxygens_on_Si": 0.57, "share_of_its_oxygens_on_Hf": 0.43}}, "Si_O_Si_bridges": 39, "oxygens_on_one_Si": 18, "O_O_bonds": 0}, "structure_from_the_learned_potentials": {"cell_angstrom": [10.5, 10.5, 28.0], "elements": "Si O Si O O Si Si O Si O O O O Si O Si O O O O Si O Si O O Si Si Si O O O O Si O O Si O O O Si O O O Si O Si O O O O O O O Si Si O O O O O O O Si Si Si O Si O O Si O O Hf Hf Hf Hf Hf O O O Hf Hf O Hf Hf O O O O O O Hf O O O O O O Hf Hf O Hf O O O O O O Hf O O O Hf O Hf O Hf Hf O O O O O Hf O Hf O O O O O Hf Hf O Hf Hf O O O O O O O O Nd O Sc O O O O Nd O Sc", "tags": "1111001010010000000001011110000101010010101000101011001100011111111100112221222221112211211212121111121211121212221211212212121212211221211121221111111111", "positions_angstrom": [[7.62, 4.966, 9.165], [5.848, 0.948, 11.717], [2.378, 0.405, 12.055], [2.377, 9.642, 13.106], [0.617, 8.298, 5.856], [5.634, 7.336, 8.536], [4.209, 5.755, 13.303], [6.863, 6.361, 8.986], [9.569, 6.712, 10.624], [8.092, 10.269, 7.932], [0.619, 5.64, 5.991], [4.882, 8.128, 9.733], [3.835, 1.949, 5.365], [0.667, 4.243, 6.821], [4.625, 6.351, 7.71], [8.202, 0.136, 6.337], [4.425, 3.103, 7.607], [7.179, 9.641, 5.525], [0.771, 4.534, 8.42], [8.822, 2.155, 8.566], [4.677, 1.736, 8.445], [6.998, 4.272, 10.506], [8.435, 2.931, 7.199], [3.261, 10.344, 10.748], [5.552, 5.93, 12.232], [3.663, 8.761, 13.532], [4.654, 2.006, 11.501], [1.352, 7.004, 6.451], [7.817, 1.752, 6.214], [5.42, 7.312, 5.364], [9.778, 3.491, 6.499], [10.092, 8.042, 9.781], [3.579, 0.453, 6.008], [9.405, 8.176, 15.796], [2.006, 3.444, 6.389], [3.645, 8.783, 10.562], [9.753, 10.49, 5.857], [1.272, 7.04, 8.085], [4.345, 8.432, 12.04], [5.799, 8.831, 5.93], [4.112, 2.159, 9.94], [2.869, 7.014, 5.903], [0.882, 0.91, 11.815], [7.788, 0.97, 8.98], [6.238, 1.427, 8.769], [0.658, 9.84, 6.353], [9.114, 5.458, 9.6], [2.009, 0.063, 5.798], [9.654, 2.843, 15.074], [0.725, 9.852, 7.962], [8.008, 0.348, 10.432], [8.313, 7.107, 11.551], [3.978, 0.544, 7.586], [3.627, 3.347, 6.211], [10.403, 6.959, 15.426], [2.219, 8.287, 9.977], [5.976, 8.555, 7.523], [4.214, 4.76, 5.612], [7.401, 4.099, 7.722], [9.187, 1.083, 17.577], [0.358, 6.068, 11.407], [5.168, 3.429, 12.042], [6.404, 4.469, 12.021], [2.345, 2.811, 15.301], [7.427, 0.576, 11.936], [3.34, 1.687, 12.402], [0.934, 8.405, 8.942], [0.549, 6.282, 16.742], [4.566, 9.791, 5.447], [4.319, 6.324, 6.107], [0.312, 3.632, 12.471], [1.073, 7.213, 14.323], [6.802, 4.385, 21.104], [9.389, 2.632, 22.203], [4.139, 9.634, 22.196], [8.319, 4.301, 15.047], [9.391, 9.632, 22.2], [8.242, 0.885, 22.628], [5.393, 6.133, 20.62], [2.671, 6.134, 20.815], [1.555, 4.385, 21.107], [0.061, 5.458, 18.438], [4.275, 3.669, 17.971], [7.921, 2.634, 18.206], [9.388, 6.131, 22.202], [5.433, 4.388, 22.579], [9.064, 6.879, 18.521], [7.872, 5.625, 16.409], [0.182, 7.887, 22.569], [1.401, 8.154, 18.968], [2.893, 5.383, 12.424], [1.555, 7.885, 21.099], [4.525, 9.476, 14.642], [8.241, 4.385, 22.631], [9.606, 0.265, 14.669], [0.182, 4.38, 22.577], [6.794, 7.745, 14.391], [1.658, 4.284, 19.009], [7.155, 6.185, 18.167], [0.11, 1.142, 16.214], [4.173, 8.755, 17.442], [6.804, 7.88, 21.101], [9.456, 3.897, 18.058], [2.668, 2.637, 20.819], [6.882, 0.924, 18.928], [7.421, 4.351, 13.247], [5.437, 6.196, 16.88], [0.144, 2.627, 20.621], [2.806, 2.574, 18.592], [7.923, 6.131, 20.809], [6.687, 8.081, 18.94], [5.39, 2.643, 20.62], [6.806, 0.885, 21.101], [2.668, 9.635, 20.808], [5.674, 9.879, 18.422], [5.431, 0.886, 22.568], [10.217, 1.833, 13.269], [2.471, 9.693, 18.23], [8.242, 7.878, 22.628], [6.948, 4.354, 18.944], [7.918, 2.636, 20.814], [2.992, 7.888, 22.626], [6.976, 3.107, 16.405], [4.139, 2.636, 22.205], [1.603, 0.882, 19.041], [1.553, 0.884, 21.101], [7.465, 9.705, 12.81], [2.992, 0.883, 22.627], [1.898, 4.271, 14.779], [0.141, 9.636, 20.615], [5.433, 7.885, 22.572], [5.311, 7.993, 15.864], [5.151, 4.073, 16.301], [2.991, 4.388, 22.636], [4.14, 6.135, 22.205], [1.022, 5.4, 13.422], [5.391, 9.63, 20.612], [3.927, 2.679, 15.475], [3.852, 7.194, 14.106], [1.705, 2.484, 16.825], [0.148, 6.13, 20.622], [9.713, 5.7, 14.515], [0.182, 0.88, 22.575], [7.915, 9.632, 20.819], [9.657, 9.085, 18.444], [1.026, 9.974, 16.887], [8.078, 9.363, 14.934], [8.342, 1.708, 12.584], [6.68, 9.368, 16.55], [4.041, 0.642, 18.432], [1.474, 1.654, 14.515], [1.339, 4.128, 10.439], [4.832, 4.923, 14.49], [6.737, 7.806, 12.455]]}, "structure_after_r2SCAN": {"cell_angstrom": [10.5, 10.5, 28.0], "elements": "Si O Si O O Si Si O Si O O O O Si O Si O O O O Si O Si O O Si Si Si O O O O Si O O Si O O O Si O O O Si O Si O O O O O O O Si Si O O O O O O O Si Si Si O Si O O Si O O Hf Hf Hf Hf Hf O O O Hf Hf O Hf Hf O O O O O O Hf O O O O O O Hf Hf O Hf O O O O O O Hf O O O Hf O Hf O Hf Hf O O O O O Hf O Hf O O O O O Hf Hf O Hf Hf O O O O O O O O Nd O Sc O O O O Nd O Sc", "tags": "1111001010010000000001011110000101010010101000101011001100011111111100112221222221112211211212121111121211121212221211212212121212211221211121221111111111", "positions_angstrom": [[7.58, 4.945, 9.161], [5.726, 0.906, 11.593], [2.214, 0.46, 11.791], [2.073, 9.624, 12.738], [0.617, 8.298, 5.856], [5.634, 7.336, 8.536], [3.966, 5.722, 13.067], [6.863, 6.361, 8.986], [9.487, 6.71, 10.582], [8.092, 10.269, 7.932], [0.619, 5.64, 5.991], [4.859, 8.149, 9.705], [3.835, 1.949, 5.365], [0.667, 4.243, 6.821], [4.625, 6.351, 7.71], [8.202, 0.136, 6.337], [4.425, 3.103, 7.607], [7.179, 9.641, 5.525], [0.771, 4.534, 8.42], [8.822, 2.155, 8.566], [4.677, 1.736, 8.445], [6.892, 4.244, 10.457], [8.435, 2.931, 7.199], [3.15, 10.415, 10.501], [5.343, 5.92, 12.036], [3.314, 8.757, 13.328], [4.56, 1.997, 11.454], [1.352, 7.004, 6.451], [7.817, 1.752, 6.214], [5.42, 7.312, 5.364], [9.778, 3.491, 6.499], [10.025, 8.03, 9.726], [3.579, 0.453, 6.008], [9.063, 8.184, 15.644], [2.006, 3.444, 6.389], [3.591, 8.854, 10.456], [9.753, 10.49, 5.857], [1.272, 7.04, 8.085], [4.258, 8.595, 11.951], [5.799, 8.831, 5.93], [4.066, 2.204, 9.895], [2.869, 7.014, 5.903], [0.788, 1.13, 11.505], [7.788, 0.97, 8.98], [6.238, 1.427, 8.769], [0.658, 9.84, 6.353], [9.068, 5.426, 9.587], [2.009, 0.063, 5.798], [9.51, 2.787, 14.91], [0.725, 9.852, 7.962], [7.978, 0.314, 10.413], [8.213, 7.118, 11.483], [3.978, 0.544, 7.586], [3.627, 3.347, 6.211], [10.14, 7.034, 15.276], [2.169, 8.271, 9.967], [5.976, 8.555, 7.523], [4.214, 4.76, 5.612], [7.401, 4.099, 7.722], [8.894, 0.999, 17.377], [0.277, 6.072, 11.35], [5.069, 3.397, 12.035], [6.261, 4.478, 11.952], [2.207, 2.797, 15.082], [7.298, 0.582, 11.865], [3.231, 1.636, 12.3], [0.892, 8.392, 8.932], [0.366, 6.448, 16.593], [4.566, 9.791, 5.447], [4.319, 6.324, 6.107], [0.035, 3.683, 12.413], [0.728, 7.298, 14.108], [6.366, 4.39, 20.806], [8.954, 2.637, 21.905], [3.703, 9.639, 21.898], [8.111, 4.211, 14.992], [8.956, 9.636, 21.902], [7.807, 0.89, 22.33], [4.957, 6.138, 20.322], [2.235, 6.139, 20.517], [1.12, 4.39, 20.809], [-0.289, 5.454, 18.132], [3.948, 3.746, 17.676], [7.629, 2.589, 17.963], [8.953, 6.135, 21.904], [4.997, 4.392, 22.281], [8.646, 6.817, 18.132], [7.134, 5.458, 16.14], [-0.253, 7.892, 22.271], [0.987, 8.162, 18.705], [2.677, 5.21, 12.214], [1.12, 7.89, 20.801], [3.992, 9.444, 14.565], [7.805, 4.39, 22.333], [9.411, 0.261, 14.509], [-0.254, 4.385, 22.279], [6.441, 7.815, 14.218], [1.254, 4.263, 18.72], [6.722, 6.2, 17.974], [-0.117, 1.169, 16.084], [3.804, 8.806, 17.245], [6.369, 7.884, 20.803], [9.109, 3.948, 17.469], [2.233, 2.642, 20.521], [6.51, 0.953, 18.646], [7.271, 4.409, 13.176], [4.966, 6.3, 16.761], [-0.292, 2.632, 20.323], [2.576, 2.577, 18.362], [7.487, 6.136, 20.511], [6.296, 8.104, 18.675], [4.954, 2.648, 20.322], [6.37, 0.89, 20.803], [2.232, 9.64, 20.51], [5.308, 9.912, 18.162], [4.996, 0.891, 22.27], [10.063, 1.83, 13.131], [2.112, 9.702, 18.034], [7.807, 7.882, 22.33], [6.61, 4.313, 18.654], [7.482, 2.641, 20.516], [2.556, 7.893, 22.328], [6.736, 2.929, 16.18], [3.703, 2.641, 21.907], [1.21, 0.916, 18.739], [1.117, 0.889, 20.803], [7.308, 9.707, 12.718], [2.556, 0.888, 22.329], [1.71, 4.281, 14.64], [-0.295, 9.641, 20.317], [4.997, 7.89, 22.274], [4.952, 8.017, 15.68], [4.995, 4.167, 16.103], [2.556, 4.393, 22.338], [3.705, 6.14, 21.907], [0.776, 5.415, 13.34], [4.956, 9.635, 20.314], [3.795, 2.724, 15.213], [3.454, 7.159, 13.758], [1.541, 2.437, 16.58], [-0.288, 6.135, 20.324], [9.487, 5.662, 14.541], [-0.253, 0.884, 22.277], [7.479, 9.637, 20.521], [9.359, 9.049, 18.13], [0.697, 9.907, 16.656], [7.791, 9.439, 14.785], [8.145, 1.759, 12.51], [6.317, 9.42, 16.327], [3.677, 0.699, 18.215], [1.32, 1.646, 14.287], [1.251, 4.052, 10.488], [4.614, 5.018, 14.314], [6.549, 7.815, 12.302]]}, "notes_on_the_results": {"known_limit": "Where our DFT code holds a lanthanide's 4f shell in the core, it uses pslibrary's PAW files with an added f projector. That projector was set by agreement with VASP, so a repeat in VASP isn't wholly independent. "}, "run_times": ["melt and quench of 2 cells with the learned potential PET-MAD, 64 runs (154 atoms): 2,997 to 4,966 s each on 4 vCPUs (AMD EPYC, Intel Xeon).", "r²SCAN relaxation in our DFT code, 128 runs (154 atoms): 98 to 805 s each on 16 vCPUs (AMD EPYC, Intel Xeon).", "HSE06 single point in our DFT code, 4 runs (154 atoms): 372 to 585 s each on 16 vCPUs (AMD EPYC)."]}